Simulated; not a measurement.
{"formula": "BaPt3GeP", "space_group": "Cmcm", "property": "orbital make-up of the electronic states", "method": {"name": "r²SCAN, with Löwdin's projections of the states", "program": "our DFT code", "known_error": "In our tests on 61 crystals, our DFT code and VASP agreed within 0.05 eV on a centre and 1 point on a share nine times in ten, but another choice of orbitals often changes a share by 10 to 60% of itself, and typically moves a centre by 0.1 eV, or by 0.3 for an early metal's d and 0.7 for a metal's p."}, "notes": ["Our DFT code projects the states on free atoms' orbitals, made orthogonal by Löwdin's method, and our own script averages over energy, so counts and shares are approximate.", "A shell's centre is the mean energy of the middle 80% of its filled states, over all its element's atoms, and its marks are the means around their 10% and 90% points. Its count includes its share of the bonds, so a formally empty shell has one too.", "Energies are from the Fermi level, and states are counted down to −12 eV, or −17 for Ba 5p, Ge 4s, Ge 4p and P 3p. A shell may have gaps between its marks, so its centre is a mean and needn't be a level. Weight in a distant band can pull a mark far out, and the centre too.", "Densities of states are of both spins, and are converged to about 5%, except beside narrow peaks and in dips. Those at the Fermi level are averaged over about 0.1 eV, so beside a steep edge they take in its tail.", "The rest of the states lies in shells that aren't named, such as most elements' outer s, or in no orbital, as between the atoms. Most metals' empty p shells aren't projected on, so their neighbours' counts and shares take in part of that weight.", "The empty d shell of Ba is projected on for the shares, and not for the counts.", "The d shell of Ba is wide enough to take in part of the neighbours' states, so its weight at the Fermi level can be too high.", "These states are calculated without spin–orbit coupling, which would split Ba 5p and Pt 5d."], "values": {"filled_shells": {"Ba 5p": {"electrons_per_atom": 6.0, "centre_eV": -13.78, "lower_mark_eV": -14.0, "upper_mark_eV": -13.4}, "Pt 5d": {"electrons_per_atom": 9.0, "centre_eV": -3.58, "lower_mark_eV": -6.0, "upper_mark_eV": -2.1}, "Ge 4s": {"electrons_per_atom": 1.5, "centre_eV": -9.39, "lower_mark_eV": -10.5, "upper_mark_eV": -4.2}, "Ge 4p": {"electrons_per_atom": 3.1, "centre_eV": -3.58, "lower_mark_eV": -6.3, "upper_mark_eV": -0.9}, "P 3p": {"electrons_per_atom": 3.6, "centre_eV": -5.62, "lower_mark_eV": -7.4, "upper_mark_eV": -1.2}}, "states_at_the_fermi_level_per_eV_per_atom": 0.35, "mean_states_per_eV_per_atom_in_ranges_from_the_fermi_level": {"−1.5 to 0 eV": 0.35, "−0.3 to 0 eV": 0.29, "0 to 0.3 eV": 0.34, "0 to 1.5 eV": 0.36}, "shares_at_the_fermi_level_percent": {"Pt 5d": 28, "Ge 4p": 17, "Ba 5d": 16, "P 3p": 15, "Ge 4s": 2, "the rest": 22}, "states_at_the_fermi_level_per_eV_per_atom_of_its_element": {"Ba 5d": 0.34, "Pt 5d": 0.19, "Ge 4s": 0.05, "Ge 4p": 0.36, "P 3p": 0.32}}, "structure": {"cell": {"a": 6.636, "b": 12.642, "c": 6.292}, "sites": [["Ba", "4c", 0, 0.2481, 0.25], ["Pt", "4c", 0, 0.7564, 0.25], ["Pt", "8e", 0.2874, 0, 0], ["Ge", "4c", 0, 0.9479, 0.25], ["P", "4c", 0, 0.5785, 0.25]], "relaxed_in": "r²SCAN", "starting_structure": "a calculated one from the Alexandria database"}, "ground_state": {"method": "r²SCAN", "program": "our DFT code", "energy_above_hull_meV_per_atom": 62, "magnetic_order": "none"}, "notes_on_the_results": {"notes": ["Within 1.5 eV of the Fermi level the density of states, per eV and atom and averaged over about 0.1 eV, is highest (0.54) at the lower end of that range. Within 1.5 eV of the Fermi level it is lowest (0.19) at −0.45 eV."]}, "run_times": {"this_property": ["Our DFT code, r²SCAN single point with density of states, 2 runs (12 atoms, 6×6×6 k-mesh, 11×11×11 k-mesh for the density of states): 36 to 43 s each on 16 vCPUs (AMD EPYC).", "Of these, the runs added for the analysis of the shells (methods run: r²SCAN) used 11 vCPU-minutes.", "Of these, the runs added for the analysis of the Fermi level (methods run: r²SCAN) used 9.6 vCPU-minutes.", "A calculation may also rest on runs that weren't added for it."]}}